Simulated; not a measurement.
{"formula": "Cs3Y2ZrTe6", "space_group": "C2/m", "property": "magnetic ground state among collinear orders", "method": {"name": "r²SCAN+rVV10", "program": "dft", "known_error": "On metals with no moment on V to Ni or in an f shell in our tests, it told rightly whether a magnet has a net moment or is an antiferromagnet in 4 of 7, gave moments to 7 of 18 that have no magnetic order, and made weak magnets' moments several times too large. Its competing phases and elements may have used any of our builds. Put on one zero, their energies agreed within 0.13 meV per atom in nine of ten, but about one magnetic run in fifty ended in another state."}, "notes": ["The moments are spins alone, and a site's is that within a sphere whose radius is about 0.4 of its atom's shortest bond.", "The values with spin–orbit coupling rest on a further run, with no atom moved and the spins started along c. All the others leave it out.", "r²SCAN+rVV10 can give a metal moments that are too large, or that the real one lacks, and can choose the wrong order."], "caution": "Some of these results are doubtful; see the notes after them.", "structure": {"cell": {"a": 7.686, "b": 13.28, "c": 9.217, "beta": 106.15}, "sites": [["Cs", "2a", 0, 0, 0], ["Cs", "4g", 0, 0.3297, 0], ["Y", "4h", 0, 0.1644, 0.5], ["Zr", "2d", 0, 0.5, 0.5], ["Te", "4i", 0.2402, 0, 0.6926], ["Te", "8j", 0.2236, 0.3379, 0.6882]], "relaxed_in": "r²SCAN+rVV10", "starting_structure": "a calculated one from the Alexandria database"}, "values": {"magnetic_order": "antiferromagnetic", "kind_of_order_is_decided_in_this_method": false, "net_moment_μB_per_formula_unit": 0.0, "site_moments_μB": {"Zr": [0.54, -0.54]}, "with_spin_orbit": {"sizes_of_spin_moments_μB": {"Zr": 0.52}}, "without_it_on_the_same_k_points": {"sizes_of_spin_moments_μB": {"Zr": 0.53}}, "list_of_orders": [{"order": "the ground state's order (spins opposed in half of the Zr–Zr pairs at 7.67 Å and none at 9.22 Å)", "energy_meV_per_magnetic_atom": -3.2}, {"order": "spins opposed in half of the Zr–Zr pairs at 7.67 Å and all at 9.22 Å", "energy_meV_per_magnetic_atom": -1.8}, {"order": "spins opposed in 3/4 of the Zr–Zr pairs at 7.67 Å and half at 9.22 Å", "energy_meV_per_magnetic_atom": -1.4}, {"order": "spins opposed in all of the Zr–Zr pairs at 7.67 Å and all at 9.22 Å", "energy_meV_per_magnetic_atom": -0.4}, {"order": "parallel spins", "energy_meV_per_magnetic_atom": 0}]}, "ground_state": {"method": "r²SCAN+rVV10", "program": "dft", "energy_above_hull_meV_per_atom": 40}, "notes_on_the_results": {"notes": ["By their coarse meshes of k-points, the list's energies can be several meV off.", "The magnetic order is undecided, since the lowest states are too close to rank with confidence. One of them has a net moment of 1.0 μB per formula unit, and the values are for another. Spins are opposed in 2/3 of the Zr–Zr pairs at 7.68 Å and in none at 9.22 Å. The spins form alternating (110) layers, 6.5 Å apart. With its spins parallel, the net moment is 1.00 μB per formula unit, which counts the spin outside the spheres too.", "This is the lowest state found from eight collinear starts. The list's distances and energies, per Zr, are from rougher runs with fewer k-points, on the structure relaxed from parallel spins. With the full k-points, and relaxed only where that promised a gain, this state lies 2.7 meV per Zr below parallel spins. Relaxing this order promised next to no gain, so its structure is the one to which the parallel start relaxed. The list leaves out further states, from −0.4 up.", "The ground state's Fermi level lies about 0.3 eV above a gap of about 1.1 eV, with 2 electrons between them for every 24 atoms."]}}